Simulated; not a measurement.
{"formula": "PbInMoF6", "space_group": "P-31c", "property": "band gap", "method": {"name": "HSE06, without phonons or spin–orbit coupling", "program": "dft", "known_error": "In our one test on a magnet of a 4d or 5d metal HSE06's gap was about 2 eV wider than the measured one, and in 44 magnetic insulators of 3d metals it missed by 0.7 eV on average."}, "notes": ["The least direct gap is taken within one spin.", "Spin–orbit coupling, which is left out, may narrow this gap.", "In our tests on 186 insulators with lead, it took 0.3 eV off the gap in the median, and up to 1.4.", "HSE06's band edges were sought on its k-mesh, at points where the ground state's bands lie at or near their edges, and where its own levels pointed to a narrower gap. So a place that symmetry doesn't fix is usually taken from those bands, and is only rough.", "Excitations within a partly filled d shell can absorb light far below this gap.", "An atomic sphere holds only a third to three quarters of a 4d or 5d ion's spin.", "Coordinates of k are in the reciprocal axes of the conventional cell.", "The remaining notes are on the crystal's structure and ground state.", "The gap in r²SCAN+U may be too narrow, but a U on Mo or W can also open a gap in a crystal that is really a metal.", "r²SCAN+U can choose the wrong magnetic order, or give one to a crystal that really has none."], "caution": "The crystal's structure or ground state is in some doubt; see the notes after the results.", "structure": {"cell": {"a": 6.313, "c": 9.616}, "sites": [["Pb", "2c", "1/3", "2/3", 0.25], ["In", "2b", 0, 0, 0], ["Mo", "2d", "2/3", "1/3", 0.25], ["F", "12i", 0.0473, 0.3937, 0.637]], "relaxed_in": "r²SCAN+U (U = 2.7 eV on Mo)", "starting_structure": "a calculated one from the Alexandria database"}, "values": {"band_gap_eV": 3.09, "gap_type": "indirect", "valence_top_at": "M", "conduction_bottom_at": "near k = (0.32, 0.31, 0.46)", "least_direct_gap_eV": 3.16, "least_direct_gap_at": "near k = (0.64, −0.31, 0.47)", "band_gap_with_spin_orbit_eV": null, "sizes_of_the_largest_moments_within_atomic_spheres_μB": {"Mo": 1.76}}, "ground_state": {"method": "r²SCAN+U", "program": "dft", "energy_above_hull_meV_per_atom": 103, "band_gap_eV": 2.92, "band_gap_with_spin_orbit_eV": 2.49, "magnetic_order": "ferromagnetic", "kind_of_order_is_decided_in_this_method": false}, "notes_on_the_results": {"notes": ["Both edges belong to the majority spin.", "HSE06 with spin–orbit coupling isn't set up here for magnets. The change that the coupling makes in r²SCAN+U would leave a gap of 2.66 eV, but what it does to this partly filled shell there needn't hold in HSE06.", "The remaining notes are on the crystal's structure and ground state.", "The lowest calculated mixture of competing phases rests on the fitted energy of Mo, with which that metal's compounds are usually off by 0.1 eV for each of its atoms, and seldom by over 0.3. Alloys and other metal-rich compounds of Mo are left out in r²SCAN+U, and one of them might lower the mixture.", "The magnetic order is undecided, since the lowest states are too close to rank with confidence.", "The gap depends on the order: in r²SCAN+U and on the same k-points, another state, with opposed spins and no net moment, has a gap that is 0.18 eV wider."]}, "run_times": {"this_property": ["HSE06 single point with band energies (18 atoms, 24 k-points, bands at 2 k-points, spin-polarised): 92 s on 16 vCPUs (Intel Xeon).", "PBEsol+U single point (18 atoms, 12 k-points, spin-polarised): 11 s on 4 vCPUs (Intel Xeon).", "HSE06 single point (18 atoms, 24 k-points, spin-polarised): 47 s on 16 vCPUs (Intel Xeon).", "Together these used 38 vCPU-minutes."]}}